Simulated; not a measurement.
{"formula": "Cr5Se8", "space_group": "C2/m", "property": "surface energy and work function", "of": {"face": "(2 0 -1)", "termination": "Se, with Cr at 0.09 Å, Se at 0.23 Å and Se at 1.41 Å beneath it as cut"}, "method": {"name": "r²SCAN on a slab", "program": "dft", "known_error": "In our r²SCAN tests on four faces of Fe and Ni, work functions were 0.25 to 1.0 eV too low, and Fe's mean surface energy matched measurement; other magnets' are untested."}, "notes": ["The slab was started in the crystal's magnetic order, and no other was tried at the face.", "The surface stress is rough: in our test on one face of a metal, it went from 0.8 to 1.9 N/m with the mesh and the thickness.", "The moments are sizes, for each element's outermost atoms, however deep those lie. Each is within a sphere whose radius is about 0.4 of its atom's shortest bond, so a change in that bond at the face changes the value by that alone.", "The cut breaks 4.9 Cr–Se (2.56 Å) bonds per nm², for the two new faces together.", "The slab is bare and stoichiometric. A learned potential (PET-OMat) chose its cut and starting positions, from which r²SCAN relaxed it. A reconstruction may have been missed, and no other thickness was tried.", "The remaining notes are on the crystal's structure and ground state.", "Without a U, r²SCAN can turn an insulating sulfide or selenide with moments into a metal, as r²SCAN did GaV₄S₈ in our tests, though most such metals had no gap in HSE06 either.", "r²SCAN can give a metal moments that are too large, or that the real one lacks, and can choose the wrong order.", "r²SCAN's large moments on Cr made several metals' volumes over 5% too large in our tests."], "caution": "Some of these results are doubtful; see the notes after them.", "values": {"surface_energy_J_per_m2": 0.26, "work_function_eV": 5.64, "tensile_surface_stress_averaged_over_directions_N_per_m": 0.2, "outer_atoms_move_out_from_slab_middle_A": {"Se": -0.02}, "moment_within_spheres_of_topmost_atoms_μB": {"Cr": 2.82}, "their_moment_within_spheres_in_the_crystal_μB": {"Cr": 2.87}}, "structure": {"cell": {"a": 18.849, "b": 3.613, "c": 9.033, "beta": 104.08}, "sites": [["Cr", "2a", 0, 0, 0], ["Cr", "4i", 0.2956, 0, 0.6591], ["Cr", "4i", 0.3436, 0, 0.0245], ["Se", "4i", 0.0862, 0, 0.8221], ["Se", "4i", 0.1698, 0, 0.4964], ["Se", "4i", 0.2379, 0, 0.1569], ["Se", "4i", 0.4248, 0, 0.8437]], "relaxed_in": "r²SCAN", "starting_structure": "a calculated one from the Open Quantum Materials Database", "slab": {"atoms": 26, "thickness_A": 14.5, "surface_cell": {"a": 3.61, "b": 11.5, "gamma": 81.0}}}, "ground_state": {"method": "r²SCAN", "program": "dft", "energy_above_hull_meV_per_atom": 14, "magnetic_order": "ferromagnetic"}, "notes_on_the_results": {"notes": ["The atoms of so soft a crystal can stay where the learned potential left them, with forces under the limit, so the outer atoms' moves are unsure.", "The remaining notes are on the crystal's structure and ground state.", "Another structure of this formula, one from the Materials Project in space group C2/m too but with its atoms arranged differently, lies 9 meV per atom below the crystal."]}, "run_times": {"this_property": ["The learned potential PET-OMat, first guess at the structure, which DFT may not use (13 atoms): 9 s on 4 vCPUs (AMD EPYC).", "The learned potential PET-OMat, screening and relaxations of candidate slabs, 3 runs (at most 96 atoms): from 39 s (1 face) to 4.8 min (15 faces) on 16 vCPUs, summing to 6.2 min.", "r²SCAN relaxation in a fixed cell, 4 runs (spin-polarised, cell with vacuum, 5 steps): from 1.7 min (26 atoms, 40 k-points) to 2.6 min (52 atoms, 20 k-points) on 16 vCPUs, summing to 8.4 min.", "r²SCAN single point, 8 runs (spin-polarised): from 71 s (13 atoms, 720 k-points) to 3.5 min (26 atoms, 384 k-points) on 16 vCPUs, summing to 18 min.", "Together these used 8.6 vCPU-hours.", "These runs were for 4 cuts of its faces together."]}}